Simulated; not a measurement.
{"formula": "NaGeI3", "space_group": "P2_1/m", "property": "relaxed structure and formation energy", "method": {"name": "r²SCAN+rVV10", "program": "our DFT code"}, "notes": ["A learned potential took the relaxation's first steps, and DFT finished it. No distortion of lower symmetry was looked for, except any that an order of spins or orbitals brings, so the crystal may be unstable against one.", "The values with spin–orbit coupling rest on a further run, with no atom moved. All the others leave it out. In our tests on six compounds, our DFT code and VASP differed by 0.01 eV per atom on average in the coupling's effect on the formation energy.", "The hull is built from a list of measured and predicted phases of these elements, in the same method. Most of those were relaxed by a learned potential and then loosely by DFT, which in a few left the potential's cell as it was.", "A label such as I1 counts that element's sites, in the structure's order.", "The formation energy is relative to bcc Na, diamond Ge and solid I₂.", "The gap of a halide in r²SCAN+rVV10 is typically 25 to 35% too narrow, by our tests.", "With spin–orbit coupling a gap in r²SCAN+rVV10 is usually too narrow, so it needn't be nearer the real one than the gap without."], "structure": {"cell": {"a": 7.656, "b": 4.318, "c": 10.87, "beta": 102.58}, "sites": [["Na", "2e", 0.2259, 0.25, 0.4845], ["Ge", "2e", 0.3458, 0.25, 0.8407], ["I", "2e", -0.0131, 0.25, 0.6897], ["I", "2e", 0.5365, 0.25, 0.3314], ["I", "2e", 0.7427, 0.25, -0.001]], "relaxed_in": "r²SCAN+rVV10", "before_relaxation": {"source": "a calculated one from the Alexandria database", "space_group": "P2_1/m", "cell": {"a": 8.088, "b": 4.404, "c": 10.958, "beta": 102.97}, "sites": [["Na", "2e", 0.2194, 0.25, 0.4737], ["Ge", "2e", 0.3529, 0.25, 0.8376], ["I", "2e", 0.0039, 0.25, 0.6895], ["I", "2e", 0.5435, 0.25, 0.3364], ["I", "2e", 0.7259, 0.25, 0.0008]]}}, "values": {"formation_energy_eV_per_atom": -0.737, "energy_above_hull_meV_per_atom": 36, "cohesive_energy_eV_per_atom": 2.65, "band_gap_eV": 2.38, "gap_is_direct": false, "least_direct_gap_eV": 2.48, "density_g_per_cm3": 4.51, "volume_Å3_per_atom": 35.07, "magnetic_order": "none", "formation_energy_with_spin_orbit_eV_per_atom": -0.723, "band_gap_with_spin_orbit_eV": 2.24, "least_direct_gap_with_spin_orbit_eV": 2.31, "dimensions_of_bonding": 3, "is_polar": false, "nearest_neighbours_Å": {"Ge–I": 2.88, "Na–I": 3.09}, "neighbours": {"Na": "6 I at 3.09 to 3.22 Å [NaI₆ octahedron, angles 84 to 97°]", "Ge": "6 I at 2.88 to 3.15 Å [GeI₆ octahedron, angles 88 to 94°]", "I1": "1 Ge at 2.88 Å and 3 Na (2 at 3.09 and 1 at 3.18 Å)", "I2": "2 Ge at 3.12 Å and 3 Na (1 at 3.19 and 2 at 3.22 Å)", "I3": "3 Ge (2 at 2.94 and 1 at 3.15 Å)"}, "shortest_distances_of_other_pairs_Å": {"Na–Ge": 3.78}, "lowest_mixture_of_other_formulas": [{"formula": "GeI2", "space_group": "R-3m", "share_of_atoms": 0.6, "formation_energy_eV_per_atom": -0.307, "structure_is_from": "the Materials Project"}, {"formula": "NaI", "space_group": "Fm-3m", "share_of_atoms": 0.4, "formation_energy_eV_per_atom": -1.472, "structure_is_from": "the Materials Project"}], "energy_above_that_mixture_meV_per_atom": 36}, "notes_on_the_results": {"notes": ["Through its 6 I, Na shares a face with 1 Ge, edges with 6 Na, and corners with 6 Ge. Through its 6 I, Ge shares a face with 1 Na, edges with 4 Ge, and corners with 6 Na.", "Another structure of this formula, one built by analogy with a form of RbGeI₃, in space group Pnma, lies 8 meV per atom above the crystal.", "No moments survive from a start with parallel spins.", "The band gap is indirect, from the zone-boundary point k = (0.5, 0, −0.5) to the zone-boundary point k = (0, 0, 0.5). The least direct gap lies at the zone-boundary point k = (0, 0, 0.5). Here k is in the reciprocal axes of the conventional cell."], "on_the_method": {"known_error": "On compounds with a large volume per atom in our tests, it missed measured formation enthalpies by 0.06 eV per atom and volumes by 1.7% on average. Its competing phases and elements may have used any of our builds. Put on one zero, their energies agreed within 0.13 meV per atom in nine of ten, but about one magnetic run in fifty ended in another state."}}, "run_times": {"relaxation_and_ground_state": ["The learned potential PET-MAD, first guess at the structure, which DFT may not use (10 atoms): 17 s on 4 vCPUs (AMD EPYC).", "Our DFT code, r²SCAN+rVV10 single point, 2 runs (10 atoms): 12 s (18 k-points) and 33 s (30 k-points, spin-polarised) on 4 vCPUs (Intel Xeon).", "Our DFT code, r²SCAN+rVV10 relaxation, 2 runs (10 atoms): 12 s (120 k-points, 2 steps) and 21 s (30 k-points, 8 steps) on 16 vCPUs (Intel Xeon).", "Our DFT code, r²SCAN+rVV10 single point with band energies (10 atoms, 30 k-points, bands at 72 k-points): 12 s on 16 vCPUs (Intel Xeon).", "Our DFT code, r²SCAN+rVV10 single point with band energies (10 atoms, 30 k-points, bands at 20 k-points): 23 s on 4 vCPUs (Intel Xeon).", "Our DFT code, r²SCAN+rVV10+SOC single point with band energies, 2 runs (10 atoms, 18 k-points): 11 s (bands at 12 k-points) and 19 s (with a search for the band edges over many further k-points) on 16 vCPUs (Intel Xeon).", "Together these used 26 vCPU-minutes."]}}